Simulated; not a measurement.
{"formula": "CsBiSeS", "space_group": "R3m", "property": "refractive index and optical absorption", "method": {"name": "r²SCAN with spin–orbit coupling, by independent particles, with the shift that would give HSE06's gap without the coupling, and without excitons, local fields or phonons", "program": "dft", "known_error": "In our tests it missed 15 measured gaps of compounds of Tl, Pb or Bi by 0.4 eV on average, mostly too low, and eight refractive indices were 4% too high."}, "notes": ["Each transition is smeared by 0.1 eV, which limits how well an onset is placed.", "The remaining notes are on the crystal's structure and ground state.", "Without spin–orbit coupling, the gap in r²SCAN+rVV10 of a compound of Pb, Bi or Po can be far wider than the real one, as it is in PbTe and Bi₂Te₃.", "With spin–orbit coupling a gap in r²SCAN+rVV10 is usually too narrow, so it needn't be nearer the real one than the gap without."], "caution": "Some of these results are doubtful; see the notes after them.", "values": {"refractive_index_at_long_wavelengths": 2.97, "electronic_permittivity": 8.81, "refractive_index_at_589_nm": 3.78, "refractive_index_at_589_nm_by_polarisation": {"across c": 4.01, "along c": 3.28}, "birefringence_at_long_wavelengths": 0.26, "birefringence_at_589_nm": 0.734, "abbe_number": null, "onset_of_direct_absorption_at_1_per_μm_eV": 1.7, "onset_above_band_gap_eV": 0.41, "onset_of_direct_absorption_at_10_per_μm_eV": 2.04, "direct_absorption_at_589_nm_per_μm": 14, "efficiency_of_an_ideal_solar_cell_0.5_μm_thick_by_direct_absorption_percent": 20.5}, "structure": {"cell": {"a": 4.21, "c": 24.851}, "sites": [["Cs", "3a", 0, 0, 0], ["Bi", "3a", 0, 0, 0.1622], ["Se", "3a", 0, 0, 0.5625], ["S", "3a", 0, 0, 0.7671]], "relaxed_in": "r²SCAN+rVV10", "starting_structure": "a calculated one from the Alexandria database"}, "ground_state": {"method": "r²SCAN+rVV10", "program": "dft", "energy_above_hull_meV_per_atom": 15, "magnetic_order": "none"}, "notes_on_the_results": {"notes": ["Every transition is moved up by 0.32 eV, which without the coupling would make the least direct gap 2.14 eV, as in HSE06. The coupling narrows r²SCAN's least direct gap by 0.50 eV, to 1.31 eV, which the shift makes 1.63 eV. It narrows r²SCAN's band gap by 0.51 eV, and the same change turns the 1.80 eV in HSE06 into 1.29 eV.", "The absorption at 589 nm is rough: near that height above the edge, a sum on this k-mesh without the coupling is up to 70% off the converged absorption. The absorption that is given below without the coupling is the converged one.", "The polarisations' onsets lie close together: their spread, from where one reaches 1 per μm to where all do, is 0.07 eV.", "Up to 9 eV, the mean ε₂, smoothed by 0.1 eV, has peaks of 13 at 3.3 eV, 11 at 4.4 eV and 2.6 at 7.6 eV.", "Light of 589 nm lies above the direct gap, so the index there is the real part of a complex one, which we haven't tested and which can change fast with the wavelength. The mean index doesn't rise from 656 nm to 486, where it is 3.67 and 3.60, so it has no Abbe number.", "Sunlight (AM1.5G) offers 36.0 mA/cm² above the band gap of 1.29 eV, of which a film 500 nm thick on a mirror, with no reflection at its front, absorbs 22.6 by direct transitions. With only the radiative loss of a perfect absorber with that gap, a film's efficiency would be 20.5%. With so indirect a gap a real film also absorbs with a phonon's help, as silicon does, and could be far more efficient.", "Without the coupling, by the same functional and shift, absorption would reach 1 per μm at 2.41 eV, which is 0.61 eV above its band gap of 1.80 eV; the spread between polarisations would be 0.20 eV; the index at 589 nm would be 3.23; a film's efficiency would be 11.6%."]}, "run_times": {"this_property": ["r²SCAN single point, 2 runs (4 atoms): 7 s (100 k-points) and 12 s (392 k-points) on 4 vCPUs (Intel Xeon).", "r²SCAN single point with band energies, 2 runs (4 atoms, 100 k-points): 8 s (bands at 33 k-points) and 10 s (bands at 51 k-points) on 4 vCPUs (Intel Xeon).", "HSE06 single point with band energies (4 atoms, 196 k-points, bands at 2 k-points): 54 s on 16 vCPUs (Intel Xeon).", "r²SCAN+SOC single point with band energies (4 atoms, 100 k-points, with a search for the band edges over many further k-points): 5 s on 16 vCPUs (Intel Xeon).", "r²SCAN+SOC single point with independent-particle optics (4 atoms, 196 k-points, 24,500-point k-mesh for the optics, 92 bands): 10 min on 16 vCPUs (Intel Xeon).", "r²SCAN single point with independent-particle optics (4 atoms, 196 k-points, 24,500-point k-mesh for the optics, 46 bands): 2.7 min on 16 vCPUs (Intel Xeon).", "r²SCAN single point with independent-particle optics (4 atoms, 196 k-points, 46 bands, k·p interpolation between the k-points): 26 s on 4 vCPUs (Intel Xeon).", "Together these used 3.8 vCPU-hours."]}}